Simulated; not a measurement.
{"material": "amorphous SnTiO₄ on 4H-SiC", "family": "amorphous insulators on GaN and silicon carbide", "design": {"channel": "4H-SiC", "host": "Ti", "guest": "Sn", "share": 0.5, "nitrogen": 0}, "what": "one cell of amorphous SnTiO₄", "formula": "Sn18Ti18O72", "method": "Quenched from the melt with the learned potential PET-MAD, which also gave the vibrations, and relaxed with its cell in r²SCAN (our DFT code). The gap with vibrations is from one snapshot, so its difference from the gap at rest is noisy. A gap is at Γ. It passes over one filled level for every 20 anions, and up to as many empty ones that are spread over fewer than ten atoms. The optical permittivity is from r²SCAN in VASP.", "check_against_measurements": {"summary": "Barriers for holes were compared with 18 photoemission values from three groups, mostly of simple oxides on GaN. A change of insulator within one group's values was 0.63 eV off, against 1.03 eV for predicting no change, but among the metal oxides alone it was hardly better than predicting no change. Barriers for electrons failed the same check (1.6 eV off, no better than no change), and oxynitrides, the interface's own dipole and the other properties are unchecked.", "properties": {"barrier for holes": {"bar": "missed, with an error in a change of 0.63 eV, where 0.5 was allowed and predicting no change gives 1.03", "least_change_taken_as_resolved": "0.65 eV"}}, "failed": {"barrier for electrons": "an error in a change of 1.63 eV, against a bar of 0.50 and 1.60 for predicting no change"}}, "known_limit": "Against 12 measured cases on GaN and SiC, ten of this method's conduction edges were within about 0.8 eV, as often high as low. MgO's was about 3 eV too low, and that of an oxide of Al and Ti 1.5 eV too high. So a change in the barrier for electrons between insulators was no better than predicting none.", "caveats": ["By our own rule, a cell is partly crystallised if its cations' strongest Bragg peak is over half a perfect crystal's. Glassy ones have 0.15 to 0.4 of it, and some lie between.", "The hybrid's gaps of these glasses can miss those of real films by about 2 eV either way. Silica's is 9.9 eV against a measured 8.9 (Afanas'ev and Stesmans, 2000), and MgO's barriers on GaN are 2.3 eV for holes and 0.1 for electrons, against a measured 1.2 and 2.8 (Supardan and colleagues, 2019)."], "quench_ps": 14.7, "partly_crystallised": false, "density_g_cm3": 4.449, "optical_permittivity_zz": 3.971, "gap_ev": {"r2scan": 2.934, "hse06": 4.012, "dielectric_dependent_pbe0": 4.78, "dielectric_dependent_pbe0_with_vibrations": 4.492}, "cations": {"Sn": {"anions_around": 5.5, "median_bond_angstrom": 2.045}, "Ti": {"anions_around": 5.333, "median_bond_angstrom": 1.925}}, "largest_force_left_ev_angstrom": 0.065, "structure_from_learned_potential": {"lattice_angstrom": [[11.663, 0.0, 0.0], [0.0, 11.663, 0.0], [0.0, 0.0, 11.663]], "sites_fractional": [["O", 0.1727, 0.221, 0.9851], ["O", 0.0922, 0.4442, 0.9382], ["O", 0.0895, 0.0523, 0.3212], ["O", 0.9201, 0.6215, 0.8052], ["O", 0.3452, 0.6729, 0.3092], ["O", 0.443, 0.4354, 0.307], ["Ti", 0.3747, 0.0451, 0.8313], ["Ti", 0.1529, 0.6502, 0.5986], ["Ti", 0.2297, 0.1497, 0.2748], ["O", 0.2608, 0.169, 0.4243], ["Ti", 0.6762, 0.207, 0.1848], ["O", 0.7031, 0.1876, 0.3347], ["O", 0.215, 0.0523, 0.8127], ["Ti", 0.8143, 0.2036, 0.9556], ["Ti", 0.9323, 0.2358, 0.6984], ["O", 0.5861, 0.5973, 0.9575], ["Sn", 0.1446, 0.3896, 0.7788], ["O", 0.5252, 0.7131, 0.7672], ["O", 0.74, 0.4665, 0.8553], ["O", 0.7834, 0.808, 0.8092], ["Sn", 0.5575, 0.7298, 0.0673], ["Sn", 0.7147, 0.6837, 0.4703], ["Sn", 0.6839, 0.4278, 0.0203], ["O", 0.7917, 0.6444, 0.3169], ["O", 0.8274, 0.176, 0.1233], ["O", 0.7255, 0.8467, 0.4189], ["Sn", 0.6301, 0.5761, 0.7834], ["O", 0.3344, 0.3469, 0.583], ["O", 0.5074, 0.4072, 0.0172], ["O", 0.3233, 0.0405, 0.2244], ["Sn", 0.0265, 0.369, 0.3044], ["O", 0.8791, 0.9639, 0.2108], ["O", 0.1412, 0.3686, 0.4269], ["O", 0.1736, 0.8242, 0.1212], ["Ti", 0.9675, 0.6437, 0.382], ["O", 0.8825, 0.6779, 0.5221], ["Sn", 0.4369, 0.3523, 0.1628], ["O", 0.818, 0.0287, 0.9544], ["O", 0.2852, 0.2792, 0.1904], ["Sn", 0.4339, 0.3354, 0.7178], ["O", 0.5649, 0.6134, 0.4544], ["O", 0.4654, 0.161, 0.7579], ["O", 0.7282, 0.6364, 0.6552], ["Ti", 0.827, 0.6713, 0.1651], ["Ti", 0.812, 0.176, 0.4485], ["Sn", 0.7597, 0.9233, 0.0769], ["Sn", 0.9173, 0.4803, 0.9007], ["O", 0.5883, 0.3193, 0.6478], ["O", 0.6397, 0.0316, 0.1422], ["O", 0.3063, 0.3639, 0.8308], ["Ti", 0.356, 0.7396, 0.7579], ["O", 0.8914, 0.8001, 0.0632], ["Sn", 0.6107, 0.8631, 0.7859], ["Ti", 0.2103, 0.2797, 0.5263], ["O", 0.685, 0.0217, 0.7752], ["O", 0.9372, 0.0829, 0.6873], ["O", 0.6972, 0.0999, 0.5507], ["O", 0.3048, 0.4504, 0.0544], ["O", 0.981, 0.6808, 0.2179], ["O", 0.4954, 0.4741, 0.7984], ["O", 0.4519, 0.8538, 0.149], ["O", 0.8616, 0.3533, 0.9997], ["Ti", 0.4781, 0.5848, 0.3254], ["Sn", 0.4673, 0.029, 0.1332], ["O", 0.2968, 0.7138, 0.6177], ["O", 0.8839, 0.0335, 0.45], ["O", 0.5552, 0.6163, 0.2001], ["O", 0.8635, 0.8821, 0.6308], ["O", 0.6645, 0.3642, 0.1792], ["O", 0.9405, 0.4946, 0.3708], ["O", 0.0499, 0.7527, 0.6702], ["Sn", 0.3115, 0.751, 0.1678], ["Ti", 0.8763, 0.7165, 0.694], ["O", 0.3912, 0.6678, 0.0393], ["O", 0.8621, 0.2709, 0.5629], ["O", 0.0188, 0.9404, 0.8517], ["O", 0.4065, 0.053, 0.9774], ["O", 0.2404, 0.8234, 0.813], ["O", 0.6147, 0.8619, 0.9636], ["O", 0.9228, 0.2331, 0.3376], ["Ti", 0.1702, 0.3593, 0.0725], ["O", 0.9684, 0.3839, 0.7651], ["O", 0.44, 0.9142, 0.7775], ["Sn", 0.9643, 0.1162, 0.2059], ["O", 0.6693, 0.242, 0.9857], ["Ti", 0.03, 0.9655, 0.441], ["O", 0.3233, 0.6082, 0.8372], ["O", 0.1154, 0.2587, 0.6595], ["O", 0.0837, 0.4474, 0.1656], ["O", 0.0544, 0.0261, 0.0803], ["O", 0.1516, 0.5169, 0.6684], ["Ti", 0.3988, 0.5224, 0.9423], ["Sn", 0.0164, 0.8535, 0.1735], ["Ti", 0.0953, 0.0952, 0.9379], ["Sn", 0.6462, 0.1719, 0.7008], ["O", 0.0218, 0.8367, 0.3585], ["Sn", 0.1253, 0.9087, 0.7251], ["O", 0.1246, 0.9617, 0.5645], ["O", 0.5081, 0.1951, 0.1761], ["O", 0.091, 0.235, 0.1977], ["O", 0.977, 0.176, 0.8881], ["O", 0.7886, 0.2249, 0.786], ["O", 0.808, 0.5572, 0.0598], ["Sn", 0.8593, 0.971, 0.7939], ["O", 0.6999, 0.779, 0.1533], ["Ti", 0.7426, 0.9378, 0.5391], ["O", 0.1081, 0.637, 0.4523], ["O", 0.6287, 0.8678, 0.6144]]}, "structure_after_r2scan": {"lattice_angstrom": [[11.73, -0.028, 0.153], [-0.028, 11.836, -0.017], [0.153, -0.017, 11.16]], "sites_fractional": [["O", 0.1505, 0.2586, 0.9444], ["O", 0.0831, 0.4665, 0.9442], ["O", 0.0814, 0.0628, 0.3316], ["O", 0.9121, 0.6161, 0.821], ["O", 0.3416, 0.6753, 0.315], ["O", 0.4263, 0.4407, 0.3296], ["Ti", 0.3761, 0.0188, 0.8208], ["Ti", 0.1632, 0.6431, 0.6068], ["Ti", 0.2229, 0.1515, 0.274], ["O", 0.2681, 0.1683, 0.4237], ["Ti", 0.6664, 0.1974, 0.1749], ["O", 0.6882, 0.2044, 0.3319], ["O", 0.2222, 0.0597, 0.8031], ["Ti", 0.8209, 0.2034, 0.9603], ["Ti", 0.9157, 0.2451, 0.6953], ["O", 0.6174, 0.5995, 0.9672], ["Sn", 0.1394, 0.3819, 0.7941], ["O", 0.5368, 0.7052, 0.77], ["O", 0.7399, 0.4474, 0.866], ["O", 0.8093, 0.8207, 0.7947], ["Sn", 0.5578, 0.7265, 0.0722], ["Sn", 0.7078, 0.6999, 0.4863], ["Sn", 0.6614, 0.4365, 0.0333], ["O", 0.7831, 0.6341, 0.3316], ["O", 0.8204, 0.1594, 0.1278], ["O", 0.7384, 0.8527, 0.3966], ["Sn", 0.6373, 0.5636, 0.7883], ["O", 0.3438, 0.346, 0.5821], ["O", 0.4844, 0.4193, 0.0261], ["O", 0.3105, 0.0403, 0.216], ["Sn", 0.0207, 0.3691, 0.3179], ["O", 0.895, 0.9615, 0.1917], ["O", 0.1461, 0.3651, 0.4285], ["O", 0.1686, 0.8215, 0.1257], ["Ti", 0.9636, 0.6317, 0.3985], ["O", 0.883, 0.6898, 0.5311], ["Sn", 0.4442, 0.3473, 0.1863], ["O", 0.8132, 0.0244, 0.9438], ["O", 0.2857, 0.2845, 0.1775], ["Sn", 0.4378, 0.3308, 0.7218], ["O", 0.5588, 0.628, 0.466], ["O", 0.4638, 0.1527, 0.7583], ["O", 0.7391, 0.6263, 0.664], ["Ti", 0.8187, 0.6613, 0.1752], ["Ti", 0.7964, 0.1867, 0.4432], ["Sn", 0.764, 0.9152, 0.0719], ["Sn", 0.9115, 0.474, 0.917], ["O", 0.5908, 0.3117, 0.6483], ["O", 0.6366, 0.0258, 0.1407], ["O", 0.3103, 0.3835, 0.8353], ["Ti", 0.3758, 0.743, 0.7508], ["O", 0.8909, 0.784, 0.0668], ["Sn", 0.63, 0.8516, 0.7764], ["Ti", 0.2183, 0.2796, 0.5301], ["O", 0.6981, 0.0074, 0.7422], ["O", 0.9417, 0.0995, 0.6484], ["O", 0.6824, 0.0958, 0.5348], ["O", 0.275, 0.475, 0.0524], ["O", 0.9735, 0.6693, 0.23], ["O", 0.4967, 0.4738, 0.7976], ["O", 0.451, 0.8513, 0.1581], ["O", 0.8909, 0.3298, 0.0073], ["Ti", 0.471, 0.5876, 0.3386], ["Sn", 0.4628, 0.0211, 0.137], ["O", 0.3035, 0.7172, 0.6127], ["O", 0.8672, 0.0455, 0.4219], ["O", 0.5538, 0.6085, 0.2054], ["O", 0.8921, 0.9037, 0.5941], ["O", 0.6272, 0.3634, 0.1922], ["O", 0.9336, 0.4853, 0.4023], ["O", 0.0634, 0.7476, 0.6883], ["Sn", 0.309, 0.7501, 0.1669], ["Ti", 0.8896, 0.7115, 0.7054], ["O", 0.3961, 0.6712, 0.0352], ["O", 0.838, 0.2845, 0.5615], ["O", 0.0253, 0.9525, 0.8408], ["O", 0.411, 0.0279, 0.9705], ["O", 0.2769, 0.856, 0.8126], ["O", 0.6258, 0.8515, 0.9594], ["O", 0.9117, 0.2412, 0.3312], ["Ti", 0.1594, 0.3698, 0.0787], ["O", 0.9642, 0.3823, 0.7671], ["O", 0.4691, 0.909, 0.7506], ["Sn", 0.967, 0.1172, 0.2081], ["O", 0.6732, 0.255, 0.0011], ["Ti", 0.0122, 0.9674, 0.4627], ["O", 0.3224, 0.6235, 0.8313], ["O", 0.1236, 0.2593, 0.6655], ["O", 0.0717, 0.4551, 0.1765], ["O", 0.0673, 0.0629, 0.0623], ["O", 0.1567, 0.5113, 0.6771], ["Ti", 0.3741, 0.5132, 0.9355], ["Sn", 0.0105, 0.8337, 0.1861], ["Ti", 0.0969, 0.1123, 0.9154], ["Sn", 0.6362, 0.1606, 0.6965], ["O", 0.0158, 0.8444, 0.3689], ["Sn", 0.1417, 0.9029, 0.7253], ["O", 0.1326, 0.9567, 0.5612], ["O", 0.4998, 0.1841, 0.1776], ["O", 0.0907, 0.2428, 0.1991], ["O", 0.9623, 0.1659, 0.8617], ["O", 0.7756, 0.2146, 0.7851], ["O", 0.8112, 0.5335, 0.0777], ["Sn", 0.8739, 0.9896, 0.7727], ["O", 0.6996, 0.7744, 0.1594], ["Ti", 0.7563, 0.9464, 0.5159], ["O", 0.1068, 0.6341, 0.4589], ["O", 0.6599, 0.8338, 0.5985]]}, "run_times": ["r²SCAN and HSE06 on the channel's crystal in our DFT code (8 atoms): 8 s on 16 vCPUs (Intel Xeon).", "melt, quench and vibrations of the glass with PET-MAD, 6 runs (108 atoms): 1,410 to 3,450 s each on 4 vCPUs (AMD EPYC).", "r²SCAN relaxation of the glass in our DFT code, 6 runs (108 atoms): 297 to 1,171 s each on 16 vCPUs (Intel Xeon).", "levels of the glass in our DFT code, once with HSE06 and twice with dielectric-dependent PBE0, 6 runs (108 atoms): 498 to 1,029 s each on 16 vCPUs (Intel Xeon).", "melt and quench of the insulator on the channel with PET-MAD, 10 runs (282 atoms): 1,013 to 1,596 s each on 16 vCPUs (AMD EPYC, Intel Xeon).", "r²SCAN relaxation of the stack in our DFT code, 10 runs (378 atoms): 293 to 810 s each on 16 vCPUs (Intel Xeon)."]}